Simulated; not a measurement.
{"step": "CH* → C* + H*", "covered_by": "C*, 6 in the cell, or 5.6 a nm²", "face": "Rh(211)", "about": "Part of a network of reactions for the thermal atomic layer deposition of Rh on itself. The slab was cut from the crystal at rev-vdW-DF2's lattice (a = 3.811 Å), and is 8.4 Å thick, with its lowest 50% of atoms held. It has (111) terraces three atoms wide, between (100) steps. In rev-vdW-DF2's tests of this slab with Cl, CO and an adatom, a finer k-mesh than the energies' moved an energy of adsorption by up to 0.02 eV (1.3%), a wider cell (where the site was the same) by 0.006 eV (0.4%), and more held layers by 0.03 eV (1.7%), where the percentages are of those energies' mean size. The clean slab has no moment in rev-vdW-DF2, but r²SCAN+rVV10 has a magnetic state that is 2 meV an atom lower, which isn't used.", "method": "Plane-wave PAW DFT in our DFT code. rev-vdW-DF2 made the structures and vibrations, from starts that learned potentials proposed, and r²SCAN+rVV10, optB88-vdW and RPBE are single points on those structures. optB88-vdW is close kin to rev-vdW-DF2, so their agreement shows little. RPBE has no dispersion, so it binds large fragments too weakly, to the slab and to each other. A star marks what is adsorbed. Energies are electronic, with no zero-point energy unless they say so. PET-MAD ran with D3 dispersion. The slab is Rh72, with its lowest 36 atoms held, in a cell of 1.07 nm² by 22.5 Å, with a dipole correction. Its k-mesh is 2×2 shifted for structures and 3×3 for energies, which are extrapolated from a Gaussian smearing of 0.2 eV. Each energy had a search for lower electronic states. rev-vdW-DF2's also tested for a magnet, and the other methods have spin only where it found one. In a bond or a structure the slab's atoms are marked (s) and the layer's (l), and z is from the slab's highest atom under the layer alone. Atoms count as bonded within 1.22 times the sum of their covalent radii plus 0.1 Å, and hollows of different stacking aren't told apart. Wavenumbers are with the slab held still, so by the reduced mass the stretch of a bond to one of its atoms is too low, by up to about half where that atom is much the lighter. The layer is held still too, so the stretch of a heavy atom's bond to one of its light atoms can be several times too low. The layer's copies are spectators, and whatever the equation names is added to them. Every structure has that same count, which stay whole on the slab but are arranged anew, and its energy is taken against the layer alone, as its own search arranged it, which needn't be the lowest way. What is added can squeeze the spectators into the rest of a small cell, which can cost more than on a wide face at this coverage. Only a metal atom that is added, bare or in a complex, may bond to spectators, and not if one of its ligands is their like. Any other bond to one counts as another species, and so as another step. Whether such a layer would form, or last at a process's temperature, isn't tested here. Each reactant and product is at its lowest found, in a cell of its own with the whole layer.", "the_layer_alone_in_rev-vdW-DF2": {"copies_by_their_bonds": {"C to 5 Rh": 4, "C to 3 Rh": 2}, "copies_under_a_slab_atom": 4, "it_rebuilds_the_face": "It moves atoms of the slab by up to about 1.1 Å."}, "search": "The learned potential PET-MAD began 18 scans and 40 guesses with the bonds half made, tried tops in 64 further arrangements of the spectators, and refined the lowest. DFT tried 3 of its lowest paths, and a lower one may exist. Moves between sites, of the spectators too, are taken to be faster than the step.", "known_errors": ["Against 15 barriers of small molecules on Ru, Rh, Ir and NiAl, derived from measurements (three are those of functionals that match molecular beams, one of them RPBE), the mean absolute error was 0.41 eV (46% of the mean size) in rev-vdW-DF2, 0.50 (55%) in r²SCAN+rVV10, 0.35 (39%) in optB88-vdW and 0.16 (18%) in RPBE. On average rev-vdW-DF2 put the 7 from the gas 0.56 eV (77%) too low, the 5 splittings on the surface 0.29 eV (31%) too low and the 3 recombinations 0.28 eV (22%) too high. In rev-vdW-DF2, 29 differences between them of over 0.2 eV (0.87 on average) were 58% off, and 86% had the right sign. So rev-vdW-DF2 missed our pass mark (0.2 eV and 25%, with differences under 50% off and 85% right in sign). RPBE met it. Trends between faces are barely tested. No measured case had a halogen, a precursor or a large ligand, or was on Mo or a silicide.", "That check is of clean faces. Among spectators only two values were checked, water's binding among O on Ru and CO's barrier to burning among O on Rh (with 0.44 of a layer, against the measured 0.5), and the mean absolute error was 0.18 eV (20% of the mean size) in rev-vdW-DF2, 0.33 (37%) in r²SCAN+rVV10, 0.18 (21%) in optB88-vdW and 0.27 (30%) in RPBE. These are too few for a pass.", "A lower arrangement may exist. A fragment that is no step's reactant has seldom had such a start.", "Of 161 random states and tops on covered faces, a search twice as long from another seed found one lower by over 0.1 eV for 29 (18%), by 1.12 eV at most, and only a higher one for 25. It found one for 1 of the 2 that had none.", "In 14 random cases with no spin in the narrower cells, VASP's r²SCAN+rVV10 gave the saddles' heights over their two ends within 0.008 eV of this program's on average (1.0% of their mean size), and 0.04 eV at worst."], "outcome": "The top is a saddle that was converged on DFT's forces, with a negative curvature along its mode. DFT relaxations from its two sides gave the structures before and after it. Those could stop at 0.05 eV/Å, so either may be a shelf and no true minimum.", "top_above_the_reactants_eV": {"covered": {"rev-vdW-DF2": 1.22, "r²SCAN+rVV10": 1.2, "optB88-vdW": 1.2, "RPBE": 1.2, "range": "0.02 eV, 2% of their mean size (0.02 eV without RPBE)"}, "clean": {"rev-vdW-DF2": 0.72, "r²SCAN+rVV10": 0.72, "optB88-vdW": 0.81, "RPBE": 0.77}}, "top_above_the_products_eV": {"covered": {"rev-vdW-DF2": 0.85, "r²SCAN+rVV10": 0.92, "optB88-vdW": 0.69, "RPBE": 0.66, "range": "0.26 eV, 33% of their mean size (0.23 eV without RPBE)"}, "clean": {"rev-vdW-DF2": 0.88, "r²SCAN+rVV10": 0.96, "optB88-vdW": 0.9, "RPBE": 0.88}}, "reaction_energy_eV": {"covered": {"rev-vdW-DF2": 0.37, "r²SCAN+rVV10": 0.28, "optB88-vdW": 0.51, "RPBE": 0.54, "range": "0.26 eV, 61% of their mean size (0.23 eV without RPBE)", "signs": "agree"}, "clean": {"rev-vdW-DF2": -0.16, "r²SCAN+rVV10": -0.24, "optB88-vdW": -0.09, "RPBE": -0.11}}, "rise_of_the_top_from_the_clean_face_eV": {"rev-vdW-DF2": 0.68, "r²SCAN+rVV10": 0.74, "optB88-vdW": 0.52, "RPBE": 0.53, "range": "0.22 eV, 36% of their mean size (0.22 eV without RPBE)", "signs": "agree"}, "rates": {"about": "By transition-state theory, at kT/h over the highest in free energy of the top and the two sides, with no tunnelling, diffusion or count of equivalent paths. Where two fragments meet, a constant is per site, and is to be multiplied by both coverages. The adsorbate's atoms vibrate harmonically on a rigid slab, with imaginary modes and those under 50 cm⁻¹ raised to that, which understates the entropy of what is loosely bound. They leave out the layer's own vibrations and the entropy of its arrangements.", "°C": [200, 300, 400], "forward": {"rev-vdW-DF2_zero_point_change_to_the_top_eV": -0.13, "rev-vdW-DF2_prefactor_over_the_top_at_300_°C_per_s": "1.1e+13", "log10_rate_constant_per_s": {"rev-vdW-DF2": [1.4, 3.5, 4.9], "r²SCAN+rVV10": [1.5, 3.6, 5.1], "optB88-vdW": [1.5, 3.6, 5.1], "RPBE": [1.6, 3.6, 5.1], "range": [0.2, 0.1, 0.2], "range_without_RPBE": [0.1, 0.1, 0.2]}}, "backward": {"rev-vdW-DF2_zero_point_change_to_the_top_eV": -0.02, "rev-vdW-DF2_prefactor_over_the_top_at_300_°C_per_s": "1.2e+13", "log10_rate_constant_per_s": {"rev-vdW-DF2": [4.2, 5.8, 6.9], "r²SCAN+rVV10": [3.4, 5.1, 6.3], "optB88-vdW": [5.8, 7.1, 8.1], "RPBE": [6.2, 7.5, 8.3], "range": [2.8, 2.4, 2.0], "range_without_RPBE": [2.4, 2.0, 1.8]}}}, "in_rev-vdW-DF2": {"apart": {"CH*": "C to 3 Rh", "C*": "C to 5 Rh", "H*": "H to 3 Rh"}, "along_the_path": {"before": {"eV_against_the_top_on_the_structures_mesh": -1.21, "parting_C1–H2_Å": 1.1, "bonded": "C to 3 Rh"}, "top": {"eV_against_the_top_on_the_structures_mesh": 0.0, "parting_C1–H2_Å": 1.59, "bonded": "C to 3 Rh; H to 1 Rh"}, "after": {"eV_against_the_top_on_the_structures_mesh": -0.45, "parting_C1–H2_Å": 2.67, "bonded": "C to 3 Rh; H to 1 Rh"}}, "at_the_top": {"bonds_to_the_slab_Å": {"C1–Rh(s)": [1.87, 1.89, 1.9], "H2–Rh(s)": [1.66]}, "bader_charge_e": -0.33, "bader_charges_e": {"C1": -0.34, "H2": 0.0}, "work_function_eV": {"the_layer_alone": 5.42, "with_it": 5.4}, "wavenumbers_cm-1": "860i 390 411 509 687 1732", "to_the_nearest_spectators_Å": ["C1–C(l) 3.00", "C1–C(l) 4.09", "C1–C(l) 4.35"], "structure_Å": "C1 0.00 0.00 -0.33; H2 0.53 0.51 1.08; Rh(s) -1.48 0.30 -1.46; Rh(s) 0.61 -1.44 -1.41; Rh(s) 1.04 1.53 -0.12; C(l) 2.55 1.20 -1.35; C(l) -2.97 2.78 0.09; C(l) -3.49 -2.39 -1.33"}}, "notes_on_the_results": {"doubts": ["The top, with the layer, moves an atom of the slab by about 0.91 Å, so it doesn't simply lie on the face as that was cut.", "The top is taken against the reactant's rearranged layer too."]}, "run_times": ["a search for a fragment's layers with the learned potential PET-MAD (90 atoms): 3,652 s on 16 vCPUs (AMD EPYC).", "anneals by molecular dynamics, and relaxations with a learned potential, and not DFT (78 atoms): 40 s on one shared H100.", "relaxations with a learned potential, and not DFT (78 atoms): 1 s on one shared H100.", "rev-vdW-DF2 relaxation of a slab in our DFT code, 5 runs (78 atoms): 76 to 219 s each on 16 vCPUs (AMD EPYC, Intel Xeon).", "rev-vdW-DF2 single point on a slab in our DFT code, with a search for lower electronic states, 6 runs (78 to 80 atoms): 30 to 454 s each on 16 vCPUs (AMD EPYC, Intel Xeon).", "a search for a fragment's poses with the learned potential PET-MAD (74 atoms): 118 s on 16 vCPUs (Intel Xeon).", "a search for a step's saddles with the learned potential PET-MAD, 2 runs (74 to 80 atoms): 1,236 to 1,260 s each on 16 vCPUs (AMD EPYC, Intel Xeon).", "a search for a fragment's poses among spectators with the learned potential PET-MAD (80 atoms): 270 s on 16 vCPUs (Intel Xeon).", "rev-vdW-DF2 search for a saddle and its ends in our DFT code, with the learned potential PET-MAD choosing the steps (80 atoms): 799 s on 16 vCPUs (AMD EPYC).", "r²SCAN+rVV10 single point on a slab in our DFT code, with a search for lower electronic states, 3 runs (78 to 80 atoms): 115 to 201 s each on 16 vCPUs (AMD EPYC, Intel Xeon).", "optB88-vdW single point on a slab in our DFT code, with a search for lower electronic states, 3 runs (78 to 80 atoms): 47 to 73 s each on 16 vCPUs (AMD EPYC, Intel Xeon).", "RPBE single point on a slab in our DFT code, with a search for lower electronic states, 3 runs (78 to 80 atoms): 48 to 90 s each on 16 vCPUs (AMD EPYC, Intel Xeon).", "rev-vdW-DF2 force constants of an adsorbate by finite differences in our DFT code (80 atoms): 243 s on 16 vCPUs (Intel Xeon)."]}